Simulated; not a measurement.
{"material": "Fe(110) on TaSi₂(10−11) (C40 structure)", "family": "metal films on ceramics with which they would react", "design": {"metal": "Fe(110)", "substrate": "TaSi2(10-11)"}, "interface": "Fe(110) on TaSi₂(10−11) (C40 structure)", "metal_structure": "bcc", "model": "A clean film on a clean face, at 0 K. It is strained to a common cell with at least six of its atoms to a layer, and never to a smaller one or a multiple of that, even where the two lattices match, so it usually meets the face at many different sites. The work of adhesion is the work to part them, or twice the metal's surface energy if that is less. The contact angle follows from it by the Young–Dupré equation.", "method": "r²SCAN+rVV10 with PAW at 450 eV, in the DFT code. The learned potential PET-MAD searched for the face's reconstruction and the film's placing, and DFT relaxed the lowest that it found, with the ceramic's lower half held and the film's outer layers rigid. There is no dipole correction. Each material's crystal and surface energy, and an insulator's band edges, were calculated once beforehand, and aren't among this design's timed runs.", "check_against_measurements": {"summary": "This method failed its check. On 45 pairs that would react, changes in the work of adhesion were 1.3 J/m² from those of liquid drops, mostly read at second hand, where 0.45 was allowed and predicting none gives 0.94. Under half of the large changes had the right sign. The drops' works were divided by 0.78, for temperature. A real drop lies on the products of its reaction, while this film lies on the unreacted crystal. The angle was not scored, and the height and any barrier are unchecked.", "properties": {}}, "warnings": ["PET-MAD has no spin and distorts iron films, so this placing is little better than random. A defect left in the film can lower the work by about 0.25 J/m².", "The pair was screened for reactions by a potential with no spin, which can miss this metal's."], "caution": "Some of these results are doubtful; see the notes after them.", "work_of_adhesion_J_per_m2": 3.76, "work_to_part_J_per_m2": 3.76, "work_to_part_before_sides_relax_J_per_m2": 5.17, "work_to_part_by_PET_MAD_J_per_m2": 4.76, "given_back_as_sides_relax_J_per_m2": {"film": 1.14, "ceramic": 0.27}, "contact_angle_degrees": 71, "metal_surface_energy_J_per_m2": 2.84, "ceramic_surface_energy_mean_of_both_faces_J_per_m2": 2.44, "first_layer_above_highest_ceramic_atom_angstrom": 0.92, "first_layer_to_nearest_ceramic_atom": {"Fe–Si": {"least_angstrom": 2.3, "mean_angstrom": 2.43, "film_atoms": 13, "film_atoms_near_the_least": 13, "near_means_within_angstrom": 0.35}, "Fe–Ta": {"least_angstrom": 2.46, "mean_angstrom": 2.78, "film_atoms": 13, "film_atoms_near_the_least": 8, "near_means_within_angstrom": 0.35}}, "in_the_top_angstrom_of_a_cell_of_the_bare_face": "2 Si and 1 Ta", "area_angstrom2": 73.9, "film_principal_strains": [0.0126, -0.0264], "angle_as_laid_between_film_shortest_in_plane_bond_and_face_shortest_repeat_degrees": 28.4, "k_mesh": [5, 2, 1], "crystals": ["TaSi₂ is indexed in P6422, with a = 4.767 Å, c = 6.556 Å, as DFT relaxed it. It started from the Crystallography Open Database's entry 1532207, which PET-MAD relaxed first."], "structure_relaxed_by_PET_MAD": {"cell_angstrom": [[-1.402, 4.556, 0.0], [-14.809, -4.556, 0.0], [0.0, 0.0, 27.891]], "elements": ["Si", "Si", "Si", "Si", "Si", "Si", "Si", "Si", "Ta", "Ta", "Ta", "Ta", "Ta", "Ta", "Si", "Si", "Si", "Si", "Si", "Si", "Si", "Si", "Si", "Si", "Si", "Si", "Ta", "Ta", "Ta", "Ta", "Ta", "Ta", "Si", "Si", "Si", "Si", "Si", "Si", "Si", "Si", "Si", "Si", "Si", "Si", "Ta", "Ta", "Ta", "Ta", "Ta", "Ta", "Si", "Si", "Si", "Si", "Fe", "Fe", "Fe", "Fe", "Fe", "Fe", "Fe", "Fe", "Fe", "Fe", "Fe", "Fe", "Fe", "Fe", "Fe", "Fe", "Fe", "Fe", "Fe", "Fe", "Fe", "Fe", "Fe", "Fe", "Fe", "Fe", "Fe", "Fe", "Fe", "Fe", "Fe", "Fe", "Fe", "Fe", "Fe", "Fe", "Fe", "Fe", "Fe", "Fe", "Fe", "Fe", "Fe", "Fe", "Fe", "Fe", "Fe", "Fe", "Fe", "Fe", "Fe", "Fe"], "positions_angstrom": [[-1.16, 0.934, 5.619], [-9.265, 0.934, 5.619], [-3.096, -0.409, 5.5], [-11.201, -0.409, 5.5], [-6.43, 0.596, 6.242], [-13.134, -3.959, 6.242], [-3.865, 2.437, 6.922], [-10.568, -2.119, 6.922], [-1.483, 3.309, 6.799], [-8.187, -1.247, 6.799], [-4.948, -1.491, 7.307], [-13.053, -1.491, 7.307], [-2.497, 0.501, 8.021], [-10.603, 0.501, 8.021], [-8.12, 1.24, 7.916], [-14.824, -3.316, 7.916], [-5.041, 0.942, 8.404], [-13.146, 0.942, 8.404], [-6.787, -0.78, 9.058], [-14.892, -0.78, 9.058], [-2.51, 3.059, 9.158], [-9.214, -1.497, 9.158], [-3.554, -1.086, 9.733], [-11.66, -1.086, 9.733], [-1.097, 0.849, 10.234], [-9.203, 0.849, 10.234], [-6.734, 1.668, 10.262], [-13.438, -2.887, 10.262], [-3.572, 1.405, 10.878], [-10.281, -3.161, 10.854], [-1.129, 3.38, 11.443], [-7.818, -1.13, 11.429], [-5.304, -0.427, 11.458], [-13.39, -0.448, 11.438], [-2.248, -0.659, 11.99], [-10.341, -0.672, 11.982], [-5.381, 2.146, 12.574], [-12.032, -2.455, 12.583], [-7.846, 1.439, 12.574], [-14.544, -3.205, 12.583], [-2.151, 1.798, 13.31], [-10.311, 1.829, 13.163], [-6.432, -0.759, 13.696], [-14.472, -0.872, 13.577], [-4.012, 0.033, 13.876], [-12.028, -0.06, 13.943], [-2.192, 4.287, 14.311], [-8.915, -0.169, 14.294], [-6.522, 1.732, 14.849], [-13.139, -2.934, 14.825], [-4.014, 2.54, 14.914], [-10.467, -2.19, 15.078], [-0.912, 1.998, 16.0], [-9.191, 2.228, 15.312], [-15.044, 1.846, 17.189], [-12.821, 0.822, 16.644], [-13.217, 3.251, 16.664], [-16.154, -0.15, 16.625], [-14.136, -0.819, 15.8], [-18.699, 0.268, 16.35], [-17.771, -1.89, 16.908], [-20.442, -1.211, 16.585], [-20.936, 1.052, 16.625], [-22.765, -3.54, 16.763], [-22.7, -0.717, 16.205], [-25.288, -3.763, 16.499], [-25.316, -1.072, 16.758], [-15.097, 3.723, 18.373], [-13.346, 1.672, 18.652], [-11.522, 0.032, 18.542], [-17.249, 2.362, 18.441], [-15.561, 0.399, 18.7], [-19.531, 1.053, 18.529], [-17.692, -0.23, 18.489], [-21.678, -0.146, 18.424], [-19.615, -1.593, 18.604], [-23.776, -1.017, 18.514], [-21.857, -2.574, 18.472], [-26.025, -2.162, 18.501], [-24.119, -3.705, 18.604], [-14.691, 1.855, 20.372], [-12.905, 0.102, 20.372], [-12.52, 2.906, 20.372], [-16.861, 0.803, 20.372], [-15.075, -0.949, 20.372], [-19.032, -0.248, 20.372], [-17.246, -2.0, 20.372], [-21.202, -1.299, 20.372], [-20.818, 1.504, 20.372], [-23.373, -2.351, 20.372], [-22.988, 0.453, 20.372], [-25.543, -3.402, 20.372], [-25.159, -0.598, 20.372], [-14.499, 3.256, 22.391], [-12.712, 1.504, 22.391], [-10.926, -0.248, 22.391], [-16.669, 2.205, 22.391], [-14.883, 0.453, 22.391], [-18.84, 1.154, 22.391], [-17.054, -0.598, 22.391], [-21.01, 0.102, 22.391], [-19.224, -1.65, 22.391], [-23.181, -0.949, 22.391], [-21.394, -2.701, 22.391], [-25.351, -2.0, 22.391], [-23.565, -3.753, 22.391]]}, "structure_relaxed_by_DFT": {"cell_angstrom": [[-1.402, 4.556, 0.0], [-14.809, -4.556, 0.0], [0.0, 0.0, 27.891]], "elements": ["Si", "Si", "Si", "Si", "Si", "Si", "Si", "Si", "Ta", "Ta", "Ta", "Ta", "Ta", "Ta", "Si", "Si", "Si", "Si", "Si", "Si", "Si", "Si", "Si", "Si", "Si", "Si", "Ta", "Ta", "Ta", "Ta", "Ta", "Ta", "Si", "Si", "Si", "Si", "Si", "Si", "Si", "Si", "Si", "Si", "Si", "Si", "Ta", "Ta", "Ta", "Ta", "Ta", "Ta", "Si", "Si", "Si", "Si", "Fe", "Fe", "Fe", "Fe", "Fe", "Fe", "Fe", "Fe", "Fe", "Fe", "Fe", "Fe", "Fe", "Fe", "Fe", "Fe", "Fe", "Fe", "Fe", "Fe", "Fe", "Fe", "Fe", "Fe", "Fe", "Fe", "Fe", "Fe", "Fe", "Fe", "Fe", "Fe", "Fe", "Fe", "Fe", "Fe", "Fe", "Fe", "Fe", "Fe", "Fe", "Fe", "Fe", "Fe", "Fe", "Fe", "Fe", "Fe", "Fe", "Fe", "Fe", "Fe"], "positions_angstrom": [[-1.16, 0.934, 5.619], [-9.265, 0.934, 5.619], [-3.096, -0.409, 5.5], [-11.201, -0.409, 5.5], [-6.43, 0.596, 6.242], [-13.134, -3.959, 6.242], [-3.865, 2.437, 6.922], [-10.568, -2.119, 6.922], [-1.483, 3.309, 6.799], [-8.187, -1.247, 6.799], [-4.948, -1.491, 7.307], [-13.053, -1.491, 7.307], [-2.497, 0.501, 8.021], [-10.603, 0.501, 8.021], [-8.12, 1.24, 7.916], [-14.824, -3.316, 7.916], [-5.041, 0.942, 8.404], [-13.146, 0.942, 8.404], [-6.787, -0.78, 9.058], [-14.892, -0.78, 9.058], [-2.51, 3.059, 9.158], [-9.214, -1.497, 9.158], [-3.554, -1.086, 9.733], [-11.66, -1.086, 9.733], [-1.097, 0.849, 10.234], [-9.203, 0.849, 10.234], [-6.734, 1.668, 10.262], [-13.438, -2.887, 10.262], [-3.567, 1.411, 10.873], [-10.287, -3.161, 10.838], [-1.121, 3.375, 11.488], [-7.814, -1.145, 11.447], [-5.297, -0.42, 11.462], [-13.414, -0.44, 11.48], [-2.225, -0.65, 12.014], [-10.339, -0.67, 11.964], [-5.357, 2.172, 12.562], [-12.058, -2.418, 12.558], [-7.826, 1.428, 12.586], [-14.535, -3.185, 12.63], [-2.128, 1.81, 13.396], [-10.297, 1.806, 13.18], [-6.399, -0.768, 13.709], [-14.474, -0.865, 13.712], [-3.987, 0.053, 13.869], [-12.035, 0.004, 13.86], [-2.137, 4.305, 14.385], [-8.858, -0.19, 14.303], [-6.464, 1.734, 14.807], [-13.067, -2.899, 14.829], [-4.015, 2.566, 14.977], [-10.538, -2.099, 14.933], [-0.886, 2.114, 15.844], [-9.084, 2.207, 15.242], [-14.965, 1.854, 17.23], [-12.57, 0.987, 16.812], [-13.084, 3.334, 16.818], [-16.219, -0.067, 16.884], [-14.101, -0.68, 16.08], [-18.591, 0.374, 16.657], [-17.761, -1.867, 17.017], [-20.447, -1.204, 16.827], [-21.053, 1.135, 16.829], [-22.584, -3.406, 16.955], [-22.654, -0.672, 16.213], [-25.06, -3.616, 16.787], [-25.345, -1.171, 16.815], [-14.882, 3.47, 18.912], [-13.162, 1.66, 19.026], [-11.281, -0.113, 18.931], [-17.081, 2.249, 18.675], [-15.279, 0.496, 19.081], [-19.279, 1.149, 18.949], [-17.457, -0.505, 19.013], [-21.436, 0.077, 18.932], [-19.524, -1.607, 18.972], [-23.575, -0.976, 18.772], [-21.677, -2.583, 18.95], [-25.781, -2.04, 18.95], [-23.877, -3.737, 18.979], [-15.093, 1.92, 20.993], [-13.307, 0.168, 20.993], [-12.923, 2.971, 20.993], [-17.264, 0.869, 20.993], [-15.478, -0.884, 20.993], [-19.434, -0.183, 20.993], [-17.648, -1.935, 20.993], [-21.605, -1.234, 20.993], [-21.22, 1.57, 20.993], [-23.775, -2.286, 20.993], [-23.391, 0.518, 20.993], [-25.946, -3.337, 20.993], [-25.561, -0.533, 20.993], [-14.901, 3.322, 23.012], [-13.115, 1.57, 23.012], [-11.329, -0.183, 23.012], [-17.072, 2.27, 23.012], [-15.286, 0.518, 23.012], [-19.242, 1.219, 23.012], [-17.456, -0.533, 23.012], [-21.413, 0.168, 23.012], [-19.626, -1.585, 23.012], [-23.583, -0.884, 23.012], [-21.797, -2.636, 23.012], [-25.754, -1.935, 23.012], [-23.968, -3.687, 23.012]]}, "notes_on_the_results": {"warnings": ["The first layer's atoms have moved sideways against one another by 0.8 Å in rms, so that layer has turned or rearranged under the rest of the film, and the results are for that structure. In PET-MAD this placing takes 4.76 J/m² to part, against a median of 4.59 for all 16.", "The ceramic's top, from which the height is taken, is at its highest Si, and 0.42 Å above the bare face's. Of the atoms in its outer 1 Å, 1 of 4 Si has risen by 0.42 Å and 1 of 4 Si has sunk by 0.18 Å. The rest have kept their heights within 0.1 Å.", "By PET-MAD's energies of known phases, these two would react, by 0.36 eV an atom. This is their contact before any new phase has grown."]}, "run_times": ["search of a film's placings with PET-MAD (106 atoms): 77 s on 16 vCPUs (AMD EPYC).", "r²SCAN+rVV10 relaxation of a slab (106 atoms): 1,053 s on 60 vCPUs (Intel Xeon).", "r²SCAN+rVV10 relaxation of a slab, 7 runs (52 to 54 atoms): 86 to 3,316 s each on 16 vCPUs (Intel Xeon)."]}